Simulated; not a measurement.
{"formula": "SrPd2F8", "space_group": "C2/m", "property": "Bader charges", "method": {"name": "r²SCAN, with Bader's analysis of the density", "program": "our DFT code", "known_error": "In our tests on over 100 crystals, our DFT code's and VASP's mean charges of an element differed by 0.01 e in the median, and by about 0.3 e at most, in perchlorates, where our DFT code's match a calculation with all the electrons."}, "notes": ["A Bader charge is not an oxidation state: in a salt it's usually smaller, and in an alloy it also counts how the atoms share the space.", "Our own script averages the atoms' charges, and gives any maximum of the density on a bond between two like atoms of a non-metal or metalloid to those atoms.", "The remaining notes are on the crystal's structure and ground state.", "r²SCAN can choose the wrong magnetic order, or give one to a crystal that really has none."], "caution": "The crystal's structure or ground state is in some doubt; see the notes after the results.", "structure": {"cell": {"a": 9.781, "b": 7.66, "c": 4.47, "beta": 97.59}, "sites": [["Sr", "2a", 0, 0, 0], ["Pd", "4i", 0.3818, 0, 0.7285], ["F", "4i", 0.1836, 0, 0.696], ["F", "4i", 0.4097, 0, 0.2351], ["F", "8j", 0.1159, 0.2487, 0.2634]], "relaxed_in": "r²SCAN", "starting_structure": "a calculated one from the Alexandria database"}, "values": {"mean_charges_e": {"Sr": 1.77, "Pd": 1.62, "F": -0.63}, "mean_basin_volumes_Å3": {"Sr": 17.8, "Pd": 12.5, "F": 15.4}}, "ground_state": {"method": "r²SCAN", "program": "our DFT code", "energy_above_hull_meV_per_atom": 89, "magnetic_order": "antiferromagnetic"}, "notes_on_the_results": {"notes": ["The remaining notes are on the crystal's structure and ground state.", "Without a U, the gap in r²SCAN of a compound with moments on an open d shell can be several times too narrow."]}, "run_times": {"this_property": ["Our DFT code, r²SCAN single point with Bader charges (22 atoms, 120 k-points, spin-polarised): 40 s on 16 vCPUs (AMD EPYC)."]}}